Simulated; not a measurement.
{"formula": "BaIn4", "space_group": "P-1", "property": "orbital make-up of the electronic states", "method": {"name": "r²SCAN, with Löwdin's projections of the states", "program": "our DFT code", "known_error": "In our tests on 61 crystals, our DFT code and VASP agreed within 0.05 eV on a centre and 1 point on a share nine times in ten, but another choice of orbitals often changes a share by 10 to 60% of itself, and typically moves a centre by 0.1 eV, or by 0.3 for an early metal's d and 0.7 for a metal's p."}, "notes": ["Our DFT code projects the states on free atoms' orbitals, made orthogonal by Löwdin's method, and our own script averages over energy, so counts and shares are approximate.", "A shell's centre is the mean energy of the middle 80% of its filled states, over all its element's atoms, and its marks are the means around their 10% and 90% points. Its count includes its share of the bonds, so a formally empty shell has one too.", "Energies are from the Fermi level, and states are counted down to −17 eV. A shell may have gaps between its marks, so its centre is a mean and needn't be a level. Weight in a distant band can pull a mark far out, and the centre too.", "Densities of states are of both spins, and are converged to about 5%, except beside narrow peaks and in dips. Those at the Fermi level are averaged over about 0.1 eV, so beside a steep edge they take in its tail.", "The rest of the states lies in shells that aren't named, such as most elements' outer s, or in no orbital, as between the atoms. Most metals' empty p shells aren't projected on, so their neighbours' counts and shares take in part of that weight.", "The empty d shell of Ba is projected on for the shares, and not for the counts.", "The d shell of Ba is wide enough to take in part of the neighbours' states, so its weight at the Fermi level can be too high.", "These states are calculated without spin–orbit coupling, which would split Ba 5p and In 5p."], "caution": "The crystal's structure or ground state is in some doubt; see the notes after the results.", "values": {"filled_shells": {"Ba 5p": {"electrons_per_atom": 5.9, "centre_eV": -14.14, "lower_mark_eV": -14.3, "upper_mark_eV": -13.7}, "In 5s": {"electrons_per_atom": 1.2, "centre_eV": -5.53, "lower_mark_eV": -8.1, "upper_mark_eV": -2.2}, "In 5p": {"electrons_per_atom": 2.2, "centre_eV": -2.76, "lower_mark_eV": -7.5, "upper_mark_eV": -0.7}}, "states_at_the_fermi_level_per_eV_per_atom": 0.29, "mean_states_per_eV_per_atom_in_ranges_from_the_fermi_level": {"−1.5 to 0 eV": 0.46, "−0.3 to 0 eV": 0.29, "0 to 0.3 eV": 0.32, "0 to 1.5 eV": 0.46}, "shares_at_the_fermi_level_percent": {"In 5p": 66, "Ba 5d": 16, "In 5s": 14, "the rest": 4}, "states_at_the_fermi_level_per_eV_per_atom_of_its_element": {"Ba 5d": 0.23, "In 5s": 0.05, "In 5p": 0.24}}, "structure": {"cell": {"a": 5.207, "b": 6.721, "c": 9.672, "alpha": 74.15, "beta": 75.08, "gamma": 69.08}, "sites": [["Ba", "2i", 0.1647, 0.3908, 0.2783], ["In", "2i", 0.1634, 0.7885, 0.9362], ["In", "2i", 0.1627, 0.0402, 0.6338], ["In", "2i", 0.4014, 0.2324, 0.9061], ["In", "2i", 0.4275, 0.725, 0.417]], "relaxed_in": "r²SCAN", "starting_structure": "a calculated one from the Alexandria database"}, "ground_state": {"method": "r²SCAN", "program": "our DFT code", "energy_above_hull_meV_per_atom": 39, "magnetic_order": "none"}, "notes_on_the_results": {"notes": ["Within 1.5 eV of the Fermi level the density of states, per eV and atom and averaged over about 0.1 eV, is highest (0.69) at −1.20 eV. It stays above half of that from −2.43 to −0.58 eV, which reaches beyond those 1.5 eV. Within 1.5 eV of the Fermi level it is lowest (0.28) at −0.10 eV.", "The remaining notes are on the crystal's structure and ground state.", "The crystal lies 39 meV per atom above another structure of this formula, one from the Materials Project in space group I4/mmm."]}, "run_times": {"this_property": ["Our DFT code, r²SCAN single point with density of states, 2 runs (10 atoms, 192 k-points, 1,078-point k-mesh for the density of states): 1.8 to 1.9 min each on 16 vCPUs (Intel Xeon).", "Of these, the runs added for the analysis of the shells (methods run: r²SCAN) used 30 vCPU-minutes.", "Of these, the runs added for the analysis of the Fermi level (methods run: r²SCAN) used 28 vCPU-minutes.", "A calculation may also rest on runs that weren't added for it."]}}